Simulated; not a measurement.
{"formula": "KSr4(BO3)3", "space_group": "Ama2", "property": "band gap", "method": {"name": "HSE06, without phonons or spin–orbit coupling, but for the values that name the coupling", "program": "dft"}, "notes": ["Coordinates of k are in the reciprocal axes of the conventional cell."], "structure": {"cell": {"a": 11.033, "b": 11.971, "c": 6.89}, "sites": [["K", "4b", 0.25, 0.0832, 0.0024], ["Sr", "4a", 0, 0, 0.4566], ["Sr", "4b", 0.25, 0.3544, 0.2362], ["Sr", "8c", 0.0298, 0.2851, 0.6031], ["B", "4a", 0, 0, 0.8867], ["B", "4b", 0.25, 0.1246, 0.43], ["B", "4b", 0.25, 0.3296, 0.8153], ["O", "4a", 0, 0, 0.0858], ["O", "4b", 0.25, 0.0454, 0.5723], ["O", "4b", 0.25, 0.3541, 0.6206], ["O", "8c", 0.0257, 0.4022, 0.2865], ["O", "8c", 0.1419, 0.1659, 0.3501], ["O", "8c", 0.1419, 0.3132, 0.916]], "relaxed_in": "r²SCAN", "starting_structure": "a measured one from the Crystallography Open Database"}, "values": {"band_gap_eV": 6.0, "gap_type": "indirect, but nearly direct", "valence_top_at": "zone-boundary point k = (0, 1, 0)", "conduction_bottom_at": "Γ", "least_direct_gap_eV": 6.01, "least_direct_gap_at": "Γ", "band_gap_with_spin_orbit_eV": 6.0}, "measured": ["Measured: optical gap 3.91 eV (powder, 298 K, diffuse reflectance)."], "ground_state": {"method": "r²SCAN", "program": "dft", "energy_above_hull_meV_per_atom": 0, "band_gap_eV": 4.97, "magnetic_order": "none"}, "notes_on_the_results": {"notes": ["Spin–orbit coupling doesn't change the gap in r²SCAN on this structure, and so is taken not to change HSE06's."], "on_the_method": {"known_error": "In our tests on crystals other than halides to which it gave 4 to 6 eV, HSE06 missed 14 measured band gaps by 0.4 eV on average, nearly always too narrow, and 28 edges of absorption by as much, either way."}}, "run_times": {"this_property": ["HSE06 single point with band energies (34 atoms, 18 k-points, bands at 4 k-points): 58 s on 16 vCPUs (AMD EPYC).", "r²SCAN+SOC single point with band energies (34 atoms, 24 k-points, with a search for the band edges over many further k-points): 3.0 min on 16 vCPUs (AMD EPYC).", "Together these used 63 vCPU-minutes.", "Of these, the runs added for a study of the band edges with spin–orbit coupling (methods run: r²SCAN+SOC) used 47 vCPU-minutes.", "A calculation may also rest on runs that weren't added for it."]}}